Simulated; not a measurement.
{"defect": "a dangling bond on Si, backed by two C and one N", "passivant": "F", "place": "0.7 Å into the 4H-SiC from interface 1, 4H-SiC(11-20) under nitrided SiO₂", "stack": "nitrided SiO₂ on 4H-SiC(11-20)", "series": ["one dangling bond's passivants (at H162, a dangling bond on Si, backed by two C and one N) in a stack of nitrided SiO₂ on 4H-SiC(11-20), by the passivant", "F on the dangling bonds in a stack of nitrided SiO₂ on 4H-SiC(11-20)"], "model": "The clean cell has 251 atoms and is 10.7 × 10.1 Å in the plane. It repeats 15 Å of 4H-SiC and 12 Å of amorphous SiO₂, with no vacuum. In the plane the 4H-SiC has r²SCAN's lattice constant (a = 3.078 Å). The film is one small, fully bonded network of about 2.3 g/cm³, which stands in for the glass. Each face has seven Si–O and one C–Si bonds to the film, with six threefold N atoms in place of C. The cell is one of 48 networks that were annealed by switching bonds under a model of springs, with four H atoms on chosen sorts of site. The learned potential PET-MAD relaxed the lowest, and r²SCAN chose among eight for a low energy, a clean gap, a small field in the channel and a usual density. The cell was aged until 47 anneals and pushes with PET-MAD proposed nothing that r²SCAN put 0.01 eV lower. r²SCAN then relaxed its atoms and its period. A real interface has many local structures, and this is only one.", "method": "Plane-wave PAW DFT in our DFT code, with waves that fade out about a cutoff of 510 eV and end at 561, the one k-point (¼, ¼, ¼) and 0.01 eV of Gaussian smearing. The meta-GGA r²SCAN and the screened hybrid HSE06 each relaxed all the atoms, at a fixed lattice. The learned potential PET-MAD, which knows no charge, relaxed 11 starts of the bare defect and 40 with the passivant, and proposed their forms. Rough neutral single points, and then the relaxed states' orbitals, suggested which charges could be stable with the Fermi level between about -1.6 and 4.7 eV on HSE06's scale below. No charge past ±4 was tried, nor past ±2 in a cell that differs from the clean one only by an O atom or an added H. r²SCAN relaxed the likeliest forms, and any that were built by rule, with the charge +1, 0 or −1 when bare and 0 with the passivant. In each charge that the passivated one held, it also relaxed any new form among the lowest two that another learned potential found from those forms and 32 or more distortions. For the passivated defect that search had two rounds, whose starts and forms are counted together, repeats included. The second had more and other distortions, and handed up to twice as many forms to r²SCAN. HSE06 relaxed the lowest of them, and further starts. Each charge's lowest state was then solved again with a free spin and a search for lower electronic states. A charge counts only if it stays at the defect, and its periodic images are removed by this study's own solution of Komsa and Pasquarello's model for layered dielectrics. The single points are only of the charges that HSE06 holds. So small a cell can't show a shallow level. A layer's band edges are calculated apart, in the same functional on a k-mesh, and lined up by the potential at its inner atoms. They are the bulk material's, and lack a thin layer's confinement, though a monolayer's are those of the lone sheet. A crystal's have r²SCAN's shift from spin–orbit coupling, which nothing else has, and a glass's lie in the tails of its bands. No energy has vibrations or temperature.", "known_errors": "Against 10 measured activation energies of H₂'s reaction with dangling bonds and of the H's loss, with zero-point terms, HSE06 was 0.35 eV off on average (16% of their size). That missed our marks, but beat predicting no change between like cases. The others' mean misses were: HISS 0.36 eV (17%), r²SCAN 0.39 eV (18%). At the Si and Ge of a channel, its barriers counted from H₂ in the gas were on average 0.33 eV too low (21%), and its energies to free an H atom 0.48 eV too high (18%). Some of the measured barriers count from H₂ dissolved in the oxide, which could move that first error by 0.1 eV (6%) either way. Those are all in Si, SiGe, SiC or SiO₂, and no other material's, passivant's or step's energy was checked. r²SCAN's anharmonic X–H stretches were on average 2.6% from 12 measured ones, some of them on free surfaces. That failed our check, as it did no better between like cases than predicting no change. Against 10 measured levels of dangling bonds at Si and SiC under SiO₂, HSE06 was 0.58 eV off on average (28% of the gap). That failed our check, as it did no better between like cases than predicting no change. On Si its +1/0 levels were on average 0.31 eV too low (28%), and its 0/−1 levels 0.13 eV too high (12%). On SiC those of a C adatom over a second-layer C, which may not be the measured centre, were 2.01 eV too high (62%). On the hollow site, which was tried afterwards, its +1/0 level was 0.43 eV too low (13%), and its 0/−1 level 0.92 eV too high (28%). Against 46 measured levels of main-group defects in bulk crystals, placed in the middle of such stacks' channels, HSE06 gave a value for 43, and was 0.13 eV off on average (7% of the gap). That missed our marks, but beat predicting no change between like cases. Against 24 measured levels of transition metals placed likewise, HSE06 was 0.18 eV off on average (13% of the gap). That passed our check. Against 9 measured levels in insulators, which are less surely assigned, HSE06 gave a value for 7, and was 0.54 eV off on average (8% of the insulator's calculated gap), mostly too low. That missed our marks, but beat predicting no change between like cases. Against 36 measured valence offsets at insulators, HSE06 was 0.73 eV off on average (36% of their size), mostly too low. That missed our marks, but beat predicting no change between like cases. HSE06's isotropic hyperfine couplings were a median of 22% from 9 measured ones. That missed our marks, but beat predicting no change between like cases. A 4×4 k-mesh moved r²SCAN's formation energies of seven defects by up to 0.03 eV (about 1%) in a stack on Si that is 12 Å wide, and a Si vacancy's by 0.18 eV (about 5%) in one of 11 Å. The search for forms had one round unless the method says two, and it can miss a lower one, above all in a glass. After one round, a harder search put some charge over 0.1 eV lower in r²SCAN in 18 of 70 random defects, by 0.55 eV on average (19% of those formation energies) and up to 1.3. After two, a third round did so in 8 of 50 others, by 0.47 eV on average (23% of those formation energies) and up to 1.0. A state with fewer than two unpaired electrons had our DFT code's light search for lower electronic states, and its standard one lowered none of 180 such states. In 139 defects, VASP's r²SCAN levels on the same structures differed by 0.02 eV on average (0.8% of the first layer's HSE06 gap). In 73 cases drawn at random, a wider search from another seed found a passivated form over 0.1 eV lower in r²SCAN for 21, by up to 3.44 eV (74% of its binding energy). In 69 cases, VASP's r²SCAN binding energy on the same structures differed by 0.03 eV on average (0.5%).", "notes": ["The stack was built round an H atom at this site, so a larger passivant may have less room than one that was there as the insulator grew.", "In each charge the search preferred forms in which the passivant stays as a cap on that atom. One with other bonds can be lower.", "The lone interstitial: In HSE06's charge +1 it brings the new bonds Si75–F252 and C94–F252. In HSE06's charge −1 it brings the new bonds Si75–F252, Si81–F252 and Si107–F252.", "With the passivant: No other charge was run, as no form had an orbital at the defect that could take one in that range. This cell can't show a shallow level.", "With the passivant: The defect may have further levels in its own layer's wider gap, since a charge whose orbital lies in the bands of 4H-SiC can't be kept on it here."], "conventions": "Edges, levels and orbitals count from each functional's own valence edge of 4H-SiC, where that layer comes nearest to the bare defect, though a lone interstitial inside that layer counts from the edge at its own place. A built-in field makes that edge vary with depth, which moves any energy that changes the charge. A binding energy is what it takes to remove the passivant, and a reaction energy is negative where passivation gives energy off. An energy at an edge or at mid-gap has the Fermi level there in 4H-SiC, and each defect in its lowest held charge. Atoms keep their numbers in the clean stack, added ones follow those, and z runs across the layers. Each near atom is at its periodic image nearest the defect, so a bond may cross the cell's edge. An IAO charge is an atom's charge in our DFT code's intrinsic atomic orbitals.", "band_edges_eV": {"HSE06": {"4H-SiC": {"valence": 0.0, "conduction": 3.13}, "amorphous SiO₂": {"valence": -2.53, "conduction": 4.94}}, "HISS": {"4H-SiC": {"valence": 0.0, "conduction": 3.67}, "amorphous SiO₂": {"valence": -2.92, "conduction": 5.62}}, "TASK": {"4H-SiC": {"valence": 0.0, "conduction": 2.96}, "amorphous SiO₂": {"valence": -2.37, "conduction": 6.13}}, "r²SCAN": {"4H-SiC": {"valence": 0.0, "conduction": 2.6}, "amorphous SiO₂": {"valence": -2.12, "conduction": 4.24}}, "G₀W₀ from HSE06, in the bulk crystal, on HSE06's scale, with no like correction to the defect's levels": {"known_error": "G₀W₀'s edges aren't shown to be better than the hybrids'. It has no vertex terms or vibrations, its gap of Si is 1.41 eV, or 26% over the 1.12 measured at room temperature, and a start from r²SCAN made seven crystals' gaps 6 to 15% narrower.", "4H-SiC": {"valence": -0.68, "conduction": 3.01}}}, "binding_energy_eV": {"against a free F atom": {"with both in charge 0": {"HSE06": 6.57, "HISS": 6.72, "r²SCAN": 6.75}, "at the valence edge": {"HSE06": 5.18, "HISS": 5.08, "r²SCAN": 5.84}, "at mid-gap": {"HSE06": 6.57, "HISS": 6.72, "r²SCAN": 6.75}, "at the conduction edge": {"HSE06": 6.2, "HISS": 6.27, "r²SCAN": 6.51}}, "against interstitial F, as found at one place 6.8 Å into the 4H-SiC": {"at the valence edge, where HSE06 gives that the charge +1": {"HSE06": 5.3, "r²SCAN": 6.14}, "at mid-gap, where HSE06 gives that the charge −1": {"HSE06": 7.03, "r²SCAN": 6.83}, "at the conduction edge, where HSE06 gives that the charge −1": {"HSE06": 5.09, "r²SCAN": 5.29}}}, "reaction_energy_at_mid-gap_eV": {"exchanging atoms with F₂ molecules": {"HSE06": -5.8, "HISS": -6.07, "r²SCAN": -5.89}, "from HF, giving off 1/2 H₂": {"HSE06": -2.89, "HISS": -3.03, "r²SCAN": -3.07}}, "effect on the gap of 4H-SiC": {"bare, it has a deep level in the gap; with the passivant, it is neutral across the gap": ["HSE06", "HISS", "r²SCAN"]}, "lowest_held_charges_as_the_Fermi_level_rises_through_that_gap": {"bare": {"HSE06": ["+1", "0", "−1"], "HISS": ["+1", "0", "−1"], "TASK": ["+1", "0", "−1"], "r²SCAN": ["+1", "0", "−1"]}, "passivated": {"HSE06": ["0"], "HISS": ["0"], "r²SCAN": ["0"]}}, "charge_transition_levels_eV": {"bare": {"+1/0": {"HSE06": 1.39, "HISS": 1.64, "TASK": 1.03, "r²SCAN": 0.91}, "0/−1": {"HSE06": 2.76, "HISS": 3.22, "TASK": 2.59, "r²SCAN": 2.37}}, "passivated": "No deep level was found."}, "agreement_of_the_functionals": {"spread_of_the_binding_energy_at_mid-gap": "0.18 eV, or 3% of HSE06's binding energy", "all_give_the_reaction_with_the_elements_one_sign": true, "all_give_one_effect_on_the_gap": true}, "bare_at_mid-gap_in_HSE06": [{"charge": "0", "net_spin_moment_mu_B": 1, "atoms": [{"atom": "Si157", "bonds_angstrom": {"N148": 1.772, "C144": 1.898, "C158": 1.91}, "bond_angles_degrees": [102.7, 110.5, 115.6], "iao_charge": 0.87, "iao_charge_in_the_clean_stack": 1.03}], "largest_move_of_a_host_atom_angstrom": {"within 5 Å": 0.01, "beyond": 0.01}, "hirshfeld_spins": {"Si157": 0.61}, "hyperfine_couplings_MHz": [{"atom": "Si157", "isotope": "Si-29", "isotropic": -701.7, "principal_values": [-840.3, -632.7, -632.1]}, {"atom": "C158", "isotope": "C-13", "isotropic": 38.6, "principal_values": [33.1, 33.5, 49.3]}, {"atom": "C144", "isotope": "C-13", "isotropic": 34.0, "principal_values": [28.1, 28.3, 45.7]}, {"atom": "Si139", "isotope": "Si-29", "isotropic": -28.0, "principal_values": [-33.5, -25.5, -25.0]}], "localised_orbitals": [{"eV": 0.8, "spin": "up", "filling": 1.0, "share_on_the_near_atoms": 0.87, "largest_shares": {"Si157": 0.52, "C144": 0.08}}, {"eV": 3.34, "spin": "down", "filling": 0.0, "share_on_the_near_atoms": 0.81, "largest_shares": {"Si157": 0.48}}], "included_correction_for_periodic_images_eV": 0.0}], "passivated_in_HSE06": [{"charge": "0", "net_spin_moment_mu_B": 0, "atoms": [{"atom": "F252", "bonds_angstrom": {"Si157": 1.589}, "iao_charge": -0.53}, {"atom": "Si157", "bonds_angstrom": {"F252": 1.589, "N148": 1.748, "C144": 1.875, "C158": 1.883}, "bond_angles_degrees": [103.5, 106.1, 107.8, 110.9, 111.5, 116.9], "iao_charge": 1.46, "iao_charge_in_the_clean_stack": 1.03}], "new_bonds_angstrom": {"Si157–F252": 1.59}, "largest_move_of_a_host_atom_angstrom": {"within 5 Å": 0.05, "beyond": 0.01}, "included_correction_for_periodic_images_eV": 0.0, "near_atoms_angstrom": {"Si157": [0.3, 0.26, -0.69], "F252": [-0.3, -0.26, 0.69], "N148": [1.85, -0.52, -0.87], "C158": [0.29, 2.14, -0.65], "C144": [-0.7, -0.4, -2.14], "Si147": [1.88, -2.27, -0.62], "N160": [0.3, -3.03, -0.85], "Si143": [-0.64, -2.31, -2.17], "Si151": [-1.47, 2.86, -0.73], "Si137": [-2.47, 0.25, -2.2], "Si174": [1.27, 2.98, 0.72], "O243": [-2.26, 2.43, 0.62], "O198": [-2.39, -2.49, 0.41], "O194": [0.83, 2.56, 2.22], "Si129": [2.84, 0.2, -2.18], "O228": [-2.35, -1.13, 2.62], "Si139": [1.13, 2.76, -2.23], "Si125": [0.2, 0.22, -3.72], "Si188": [-2.35, -2.59, 1.99]}}], "run_times": ["r²SCAN relaxation in our DFT code, 20 runs (250 to 252 atoms): 35 to 497 s each on 16 vCPUs (AMD EPYC, Intel Xeon, Intel Xeon 6975P-C).", "search of the defect's forms with the learned potential PET-MAD, 5 runs (250 to 252 atoms): 209 to 539 s each on 16 vCPUs (AMD EPYC, Intel Xeon).", "r²SCAN single point with a search for lower states in our DFT code, 8 runs (250 to 252 atoms): 76 to 155 s each on 16 vCPUs (AMD EPYC, Intel Xeon).", "r²SCAN rough single points on the proposed forms in our DFT code, 9 runs (250 to 252 atoms): 35 to 142 s each on 16 vCPUs (AMD EPYC, Intel Xeon).", "HSE06 relaxation in our DFT code, 5 runs (251 to 252 atoms): 165 to 1,372 s each on 16 vCPUs (AMD EPYC, Intel Xeon).", "HSE06 single point with a search for lower states in our DFT code, 4 runs (250 to 251 atoms): 25 to 31 s each on one H200.", "HSE06 relaxation in our DFT code, 3 runs (250 atoms): 13 to 21 s each on one H200.", "HISS single point with a search for lower states in our DFT code, 4 runs (250 to 251 atoms): 41 to 48 s each on one H200.", "TASK single point with a search for lower states in our DFT code, 4 runs (250 to 251 atoms): 71 to 186 s each on 16 vCPUs (AMD EPYC, Intel Xeon).", "relaxations with a learned potential, and not DFT, 8 runs (251 to 252 atoms): 6 to 17 s each on one shared H100.", "HSE06 single point with a search for lower states in our DFT code (251 atoms): 1,172 s on 16 vCPUs (AMD EPYC 9755).", "HISS single point with a search for lower states in our DFT code (251 atoms): 752 s on 16 vCPUs (AMD EPYC).", "r²SCAN relaxation in our DFT code, 2 runs (252 atoms): 10 s each on one H100.", "r²SCAN single point with a search for lower states in our DFT code (252 atoms): 10 s on one H100.", "HSE06 single point with a search for lower states in our DFT code, 3 runs (252 atoms): 27 to 37 s each on one H100."]}